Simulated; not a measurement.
{"formula": "Ti6Ge2Sb", "space_group": "P-62m", "property": "optical response and colour of a metal", "method": {"name": "r²SCAN", "program": "dft", "known_error": "In our tests on 21 metals, its reflectance near 633 nm missed the measured one by 4 percentage points in the median, but by 19 to 28 in copper, TiN and AuAl₂, and in an earlier test by 38 in VN."}, "notes": ["The spectrum is that of independent particles, without local fields or spin–orbit coupling. The free electrons' damping isn't calculated, but taken as 0.1 eV. The transitions between bands are smeared by 0.1 eV, and their lifetimes, which would smooth peaks and dips, are left out.", "A reflectance is a flat surface's at normal incidence, and the colour is that of its mirror reflection in daylight. They and ε are means over polarisations. The film is free-standing and has that mean ε, and the sunlight is AM1.5G. The sphere is far smaller than the wavelength, and a value for a range is a mean over photon energy. The dip is the lowest clear local minimum from 390 to 750 nm, and its place is only rough.", "The lowest plasmon is taken as the first energy at which ε₁ rises through zero with an ε₂ under 2, or under 5 if that zero is sharp. The strongest peak of energy loss can lie far higher. Over 8 eV ε₁ often grazes zero, so the plasmon can be many eV wide, and another zero could have counted. Its energy hasn't been tested against measurement."], "values": {"unscreened_plasma_energy_of_free_electrons_eV": 2.11, "least_unscreened_plasma_energy_over_polarisations_eV": 1.54, "polarisation_of_plasmon_and_onset": "along c", "lowest_plasmon_eV": 17.79, "interband_onset_eV": null, "reflectance_percent": {"450 nm": 50, "550 nm": 40, "633 nm": 57, "650 nm": 58}, "permittivity_at_633_nm": {"ε1": -4.8, "ε2": 16}, "dip_in_reflectance": {"wavelength_nm": 530, "reflectance_percent": 39}, "interband_ε2": {"0.5 eV": 52, "0.75 eV": 42, "1 eV": 42, "1.25 eV": 36, "1.5 eV": 30, "2 eV": 14, "3 eV": 16, "5 eV": 12}, "plasmonic_quality_−ε1/ε2_at_633_nm": 0.3, "colour_CIELAB": {"L*": 73, "a*": 13, "b*": -5, "C*": 14}, "sunlight_absorbed_by_an_opaque_piece_percent": 44, "daylight_through_a_10_nm_film_percent": 34, "width_of_hyperbolic_range_eV": 0.0, "absorption_of_a_small_sphere_in_water_um2_per_um3": {"400 to 700 nm": 15, "700 to 1350 nm": 4.4}, "mean_interband_ε2_from_800_to_2500_nm": 40}, "structure": {"cell": {"a": 7.029, "c": 3.618}, "sites": [["Ti", "3f", 0.2744, 0, 0], ["Ti", "3g", 0.5895, 0, 0.5], ["Ge", "2c", "1/3", "2/3", 0], ["Sb", "1b", 0, 0, 0.5]], "relaxed_in": "r²SCAN", "starting_structure": "a guess, made by putting other elements into a known structure and scaling its cell"}, "ground_state": {"method": "r²SCAN", "program": "dft", "energy_above_hull_meV_per_atom": 81, "magnetic_order": "none"}, "notes_on_the_results": {"notes": ["The free electrons' plasma energy is 2.11 eV (1.5 across c and 2.9 along c). The plasmon is given for light polarised along c, where the crystal conducts best. That polarisation's ε₁ first rises through zero at 0.60 eV, but with an ε₂ of 44 that is too damped to count as a plasmon. The lowest zero that is sharp, or has little loss, is the plasmon at 17.79 eV.", "Up to 8 eV, the mean ε₂ of the transitions between bands has local peaks of 18 at 2.7 eV and 12 at 5.0 eV. For light polarised along c, the ε₂ of the transitions between bands is already over 1 at 0.3 eV, the lowest energy that is looked at, so no onset is given. A clear window, in which it stays under 1 just above the plasmon, is looked for only where the plasmon lies under 5 eV.", "At 633 nm, depending on the polarisation, it reflects 59% across c and 53% along c, a contrast of 6 points.", "Between 0.5 and 5 eV, a small sphere of it in water absorbs with its most prominent peak at 3.93 eV, where its cross-section for each volume is 46 μm² per μm³ and ε is −0.20 + 7.7i for the polarisation that absorbs most. The sphere's plasmon needs ε₁ near −3.5 and a small ε₂.", "From 2.91 eV to 3.43 eV, ε₁ is negative for one polarisation and positive for another, and that is the widest of several such stretches. But to count as hyperbolic it has to be larger in size than ε₂ in both, and no such range is 0.05 eV wide. Within that stretch it comes nearest at 2.99 eV, where ε is −1.3 + 16i across c and 1.2 + 15i along c."]}, "run_times": {"this_property": ["r²SCAN single point with independent-particle optics (9 atoms, 432 k-points, 135 bands, k·p interpolation between the k-points): 71 s on 4 vCPUs (AMD EPYC)."]}}